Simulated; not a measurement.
{"material": "amorphous Ti₅₀Zr₃₆Si₁₄ oxide", "nominal_atomic_percent": {"O": 66.67, "Si": 4.67, "Ti": 16.67, "Zr": 12.0}, "how_its_cells_were_made": "The learned potential PET-MAD-S 1.6 cooled 6 melts of about 100 atoms (starting temperature 3500 to 4000 K) at 77 to 87 K/ps, with its pressure corrected to DFT's, to 45% of their starting temperature, and then to 300 K in a few ps. VASP, in r²SCAN+rVV10 without spin, then relaxed each glass's atoms and volume at 0 K. Springs kept the hot anions from pairing. So fast a quench leaves more disorder than a real glass has, and the composition may really crystallise or unmix.", "cell": "Number 5 of 6. One cell's values scatter about the glass's.", "atoms_in_the_cell": {"O": 68, "Si": 5, "Ti": 17, "Zr": 12}, "structure": {"method": "A learned potential's quench, last relaxed in r²SCAN+rVV10 by our DFT code.", "cubic_cell_side_angstrom": 10.774, "positions_angstrom": {"O": [[8.28, 6.05, 0.63], [4.73, 4.42, 7.85], [4.61, 10.09, 7.18], [1.89, 1.14, 7.42], [5.4, 8.92, 0.33], [1.35, 9.09, 0.53], [10.59, 7.45, 9.45], [4.62, 0.62, 4.09], [8.06, 7.74, 2.46], [7.66, 1.36, 2.23], [3.68, 6.15, 3.04], [0.3, 8.72, 5.83], [6.13, 6.14, 9.62], [0.1, 4.51, 2.53], [2.05, 3.93, 6.91], [0.01, 2.7, 8.21], [10.01, 6.55, 4.17], [7.51, 0.67, 9.78], [5.1, 3.0, 2.65], [2.02, 6.28, 0.87], [7.97, 5.01, 4.06], [3.7, 4.18, 0.6], [9.96, 0.21, 6.09], [5.01, 7.09, 7.42], [5.95, 5.37, 1.37], [9.39, 7.33, 6.96], [4.43, 1.52, 8.9], [7.24, 3.39, 8.72], [8.38, 3.73, 1.7], [1.41, 6.52, 7.31], [2.1, 7.88, 4.01], [10.71, 0.81, 10.21], [9.7, 9.99, 1.22], [0.46, 9.7, 3.27], [6.23, 10.07, 2.66], [8.69, 9.51, 4.06], [5.01, 8.41, 4.91], [10.35, 4.84, 6.43], [0.67, 4.68, 9.97], [2.66, 0.4, 10.43], [10.36, 1.77, 1.98], [2.71, 3.23, 9.33], [4.85, 0.72, 1.26], [2.26, 1.13, 2.68], [7.23, 8.68, 7.67], [9.61, 9.46, 8.28], [2.27, 10.32, 5.09], [5.71, 7.61, 2.71], [8.02, 8.55, 10.45], [8.93, 2.5, 6.45], [2.54, 4.01, 2.83], [9.27, 3.26, 10.16], [6.59, 2.06, 4.68], [3.98, 1.95, 6.09], [1.59, 2.49, 0.77], [5.83, 2.85, 10.65], [6.5, 1.42, 7.26], [9.2, 2.71, 3.98], [8.57, 5.5, 9.02], [3.43, 6.13, 9.28], [1.3, 2.28, 4.64], [3.68, 9.3, 2.31], [7.53, 7.54, 5.26], [10.6, 7.23, 1.88], [1.87, 9.05, 8.3], [7.82, 4.76, 6.44], [1.68, 5.42, 4.92], [6.77, 10.03, 5.55]], "Si": [[4.88, 5.93, 8.55], [1.17, 5.21, 6.4], [5.0, 9.89, 1.55], [1.24, 9.16, 4.59], [8.91, 2.35, 2.42]], "Ti": [[8.79, 6.13, 5.5], [7.91, 3.31, 5.15], [6.88, 8.66, 3.88], [5.95, 1.38, 2.89], [3.48, 3.08, 7.59], [5.61, 0.84, 5.9], [0.75, 7.48, 0.29], [1.18, 2.89, 2.72], [4.0, 7.92, 3.49], [9.64, 8.88, 2.62], [2.42, 4.98, 10.24], [4.48, 4.63, 2.18], [0.21, 2.82, 10.06], [6.36, 1.86, 9.09], [0.54, 8.05, 7.69], [5.65, 8.64, 6.71], [2.88, 1.11, 4.46]], "Zr": [[8.8, 9.35, 6.23], [9.1, 3.9, 7.97], [9.06, 10.33, 10.03], [3.77, 2.14, 0.07], [8.47, 7.42, 8.85], [7.4, 4.35, 10.6], [1.5, 5.96, 3.09], [6.61, 7.34, 0.86], [0.2, 1.79, 6.35], [1.02, 0.25, 1.11], [9.08, 5.61, 2.47], [2.98, 10.69, 8.43]]}}, "density": {"method": "The volume that VASP's r²SCAN+rVV10 gave after the learned potential's quench.", "known_error": "It was 4% from the measured density (root mean square) in 45 oxide glasses and dense films.", "g_per_cm3": 4.17}, "thermal_conductivity": {"method": "Calculated by the harmonic theory of Allen and Feldman, in r²SCAN+rVV10 without spin, by our plane-wave PAW DFT code. That relaxed the cell's atoms again at its volume, to 0.003 eV/Å, and found its force constants by perturbation theory, at 500 eV and Γ. They were interpolated to 4×4×4 wavevectors, with the long-ranged forces of the Born charges. A mode's diffusivity sums its couplings to the others by the heat flux, and we gave that sum's delta function a Gaussian's standard deviation of 1.2 meV, which is four spacings of the lower half of the modes. The modes have Bose–Einstein statistics, and the structure is frozen at every temperature. Anharmonicity, the long free paths of sound waves, any electrons' heat and a film's interfaces are left out.", "known_error": "It usually reads low, and it failed its check on films. For about 55 bulk oxide glasses at room temperature, it gave a median 0.8 of the measured value, and 0.65 to 1.1 for eight in ten. About a quarter of those were measured as diffusivities, which we multiplied by our own heat capacities. For 19 oxide and nitride films the median was 0.8 too, but that range was 0.5 to 1.6, and it predicted the changes between one laboratory's films no better than assuming none. In–Zn and In–Ga–Zn oxides read 0.45 to 0.75, and no oxide of Hf or Zr could be checked. Other temperatures are nearly unchecked, and the cold values can be much lower still, as Si₃N₄'s was at 100 K.", "at_300_k_w_per_m_k": 1.04, "along_x_y_and_z_at_300_k_w_per_m_k": [0.997, 1.09, 1.02], "by_temperature_w_per_m_k": {"100 K": 0.473, "150 K": 0.687, "200 K": 0.842, "250 K": 0.954, "300 K": 1.04, "400 K": 1.14, "500 K": 1.2, "600 K": 1.24}}, "dielectric_response": {"method": "Perturbation theory in r²SCAN+rVV10 by our DFT code, on a shifted 2×2×2 mesh, with the ions' part from the harmonic modes at Γ. One soft mode can dominate that part in a cell.", "known_error": "These weren't themselves checked against measurements. In 356 oxide cells both constants were a median 2% above those of a method in VASP, whose static constant erred by about 25% against measured oxides. That one was 1.6 to 1.8 times too high for five of nine films with much La or Zr, and only 0.4 to 0.6 of the four highest measured constants, those of Nb₂O₅, SrTa₂O₆, LaLuO₃ and a bismuth borate.", "electronic_dielectric_constant": 4.59, "static_dielectric_constant": 19.9, "mean_born_charges_e": {"O": -2.47, "Si": 3.98, "Ti": 4.96, "Zr": 5.3}}, "run_times": ["r²SCAN+rVV10 relaxation, perturbation theory with a field and Allen–Feldman sums in our DFT code (102 atoms): 625 s on 16 vCPUs (AMD EPYC)."]}